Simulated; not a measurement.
{"formula": "NiO2", "space_group": "R-3m", "property": "lattice thermal conductivity", "of": {"temperature_K": 600}, "method": {"name": "the phonons' Boltzmann equation with three-phonon, four-phonon and isotope scattering, and wave-like tunnelling between branches, on forces from r²SCAN+U+rVV10", "program": "The DFT code, phono3py 4.13 and FourPhonon 1.3, with our own scripts for the force constants", "known_error": "In our test of r²SCAN+rVV10 near 300 K on 14 crystals of layers or chains, and none of molecules, it was typically a factor of 1.4 from the measured value, and mostly too high."}, "notes": ["The conductivity is a mean over directions, for the perfect lattice as it is at 0 K, whether or not that survives to this temperature.", "The force constants were fitted to the forces in 96 randomly displaced supercells, with Born charges found by perturbation theory with r²SCAN+U.", "Across weak bonds the value is the least sure: in three layered crystals, other random supercells moved it by 11 to 24%, and the ratio of the best direction to the worst by up to 37%.", "The strongest bonds set the cubic forces' share, which says little of a loosely held atom.", "The carriers' medians are weighted by the heat that each mode carries, and that of the free path needn't be the product of the other two. These medians follow whichever modes still carry the heat, so more scattering can raise them.", "The carriers' speed along a direction is only its part that way, and the figures that name no direction are of the mean.", "Branches are counted from the lowest at each wavevector.", "The phonons' mesh has 5,415 wavevectors, and a listed mode's share of the heat is that of all its equivalent wavevectors together. The modes nearest Γ also stand for the longer waves that the mesh misses, so their shares, and those of the lowest frequencies, depend on the mesh.", "The grains' walls are taken to scatter every phonon. The values by axis within one grain include tunnelling.", "Wavevectors q are in the reciprocal axes of the conventional cell.", "The remaining notes are on the crystal's structure and ground state.", "In a compound of low-spin Fe, Co or Ni without moments, the gap in r²SCAN+U+rVV10 can be too wide as well as too narrow."], "caution": "Some of these results are doubtful; see the notes after them.", "values": {"conductivity_W_per_m_K": 120, "conductivity_by_axis_W_per_m_K": {"a": 170, "b": 170, "c": 2.6}, "isotopically_pure_conductivity_W_per_m_K": 130, "conductivity_in_100_nm_grains_W_per_m_K": 66, "conductivity_by_axis_within_one_100_nm_grain_W_per_m_K": {"a": 98, "b": 98, "c": 1.5}, "frequency_below_which_heat_is_carried_in_100_nm_grains_cm-1": {"50%": 213, "90%": 382}, "percent_of_heat_by_the_lowest_three_branches_in_100_nm_grains": 94, "lattice_thermal_diffusivity_mm2_per_s": 31, "isochoric_heat_capacity_MJ_per_m3_K": 3.78, "heat_carriers": {"median_free_path_nm": 73, "median_speed_km_per_s": 5.4, "median_lifetime_ps": 12, "percent_of_heat_capacity_that_carries_half_the_heat": 6.5}, "heat_carriers_along_the_best_direction": {"median_speed_km_per_s": 4.6, "median_lifetime_ps": 12, "percent_of_heat_capacity_that_carries_half_the_heat": 4.0}, "heat_carriers_along_the_worst_direction": {"median_speed_km_per_s": 1.8, "median_lifetime_ps": 16, "percent_of_heat_capacity_that_carries_half_the_heat": 0.18}, "frequency_below_which_heat_is_carried_cm-1": {"50%": 183, "90%": 345}, "percent_of_heat_by_frequency_cm-1": {"0 to 50": 4, "50 to 100": 13, "100 to 150": 20, "150 to 200": 21, "200 to 250": 17, "250 to 300": 11, "300 to 350": 6, "350 to 400": 4, "400 to 450": 2, "over 450": 4}, "percent_of_heat_by_branch": {"1": 25, "2": 35, "3": 36, "4": 1, "5": 1, "6": 0, "7 to 9": 1}, "modes_that_carry_the_most_heat": [{"branch": 3, "at": "q = (1/19, 0, 0)", "equivalent_wavevectors": 6, "frequency_cm-1": 64, "speed_km_per_s": 8.7, "lifetime_ps": 67, "percent_of_heat": 1.7}, {"branch": 3, "at": "q = (0, 1/19, 1/5)", "equivalent_wavevectors": 6, "frequency_cm-1": 65, "speed_km_per_s": 8.6, "lifetime_ps": 65, "percent_of_heat": 1.3}, {"branch": 3, "at": "q = (1/19, 0, 1/5)", "equivalent_wavevectors": 6, "frequency_cm-1": 64, "speed_km_per_s": 8.6, "lifetime_ps": 60, "percent_of_heat": 1.2}, {"branch": 3, "at": "q = (1/19, 1/19, 1/5)", "equivalent_wavevectors": 12, "frequency_cm-1": 110, "speed_km_per_s": 8.5, "lifetime_ps": 30, "percent_of_heat": 0.9}, {"branch": 3, "at": "q = (1/19, 1/19, 2/5)", "equivalent_wavevectors": 12, "frequency_cm-1": 111, "speed_km_per_s": 8.4, "lifetime_ps": 28, "percent_of_heat": 0.8}, {"branch": 3, "at": "q = (0, 1/19, 2/5)", "equivalent_wavevectors": 6, "frequency_cm-1": 66, "speed_km_per_s": 8.4, "lifetime_ps": 50, "percent_of_heat": 0.8}, {"branch": 2, "at": "q = (1/19, 0, 0)", "equivalent_wavevectors": 6, "frequency_cm-1": 40, "speed_km_per_s": 5.5, "lifetime_ps": 69, "percent_of_heat": 0.7}, {"branch": 3, "at": "q = (1/19, 0, 2/5)", "equivalent_wavevectors": 6, "frequency_cm-1": 65, "speed_km_per_s": 8.4, "lifetime_ps": 46, "percent_of_heat": 0.7}], "heat_capacity_weighted_anharmonic_linewidth_percent_of_frequency": 0.47, "cubic_forces_at_classical_thermal_displacements_percent_of_harmonic": 16, "four_phonon_percent_of_heat_carrying_phonons_scattering": 8, "tunnelling_percent_of_conductivity": 0}, "structure": {"cell": {"a": 2.769, "c": 13.164}, "sites": [["Ni", "3a", 0, 0, 0], ["O", "6c", 0, 0, 0.2616]], "relaxed_in": "r²SCAN+U+rVV10 (U = 2.4 eV on Ni)", "starting_structure": "a calculated one from the Alexandria database"}, "ground_state": {"method": "r²SCAN+U+rVV10", "program": "dft", "energy_above_hull_meV_per_atom": 156, "magnetic_order": "none"}, "notes_on_the_results": {"notes": ["The conductivity would be 20% higher without four-phonon scattering, and 21% lower in the relaxation-time approximation.", "Our own correction for the longest sound waves, which phono3py's mesh samples poorly, gives 3% of the conductivity.", "By the fitted force constants, the lowest optical mode at Γ is 544 cm⁻¹, moving the atoms mostly perpendicular to c, with 100% of its kinetic energy on O; and the lowest mode of the waves that double the cell, at q = (0, 0, 3/2), is 36 cm⁻¹, moving the atoms mostly perpendicular to c, with 65% of its kinetic energy on Ni and 35% on O. Under 40 cm⁻¹ the fit can be off by tens of cm⁻¹, and can hide a weak instability. A mode can be low because its atoms are heavy, so these shares needn't show which atom is held most loosely.", "A separate calculation of its harmonic spectrum, by frozen waves, found no imaginary mode at its own wavevectors."]}, "run_times": {"this_property": ["Drawing of randomly displaced supercells: 1 s on 4 vCPUs (Intel Xeon).", "r²SCAN+U+rVV10 single point, 24 runs: from 8 s (24 atoms, 36 k-points) to 17 s (30 atoms, 60 k-points) on 16 vCPUs (AMD EPYC), summing to 4.4 min.", "r²SCAN+U+rVV10 single point, 76 runs: from 9 s (18 atoms, 3×3×3 k-mesh) to 24 s (27 atoms, 24 k-points) on 4 vCPUs (AMD EPYC), summing to 21 min.", "r²SCAN+U DFPT permittivity and Born charges with their ground state (3 atoms, 500 k-points, 600-point k-mesh for the field's response in a reduced basis, 2,048-point k-mesh for the sum of the electric susceptibility): 51 s on 4 vCPUs (AMD EPYC).", "phono3py and FourPhonon, phonon Boltzmann transport with three-phonon scattering and randomly sampled four-phonon processes, after a fit of force constants to given forces (3 atoms, 5,415 three-phonon q-points): 4.2 min on 16 vCPUs (AMD EPYC).", "Together these used 3.7 vCPU-hours."]}}